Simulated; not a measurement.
{"material": "amorphous La₀.₅Si₀.₅O₁.₅N₀.₁₇ on monolayer MoTe₂", "family": "amorphous insulators on monolayer channels", "design": {"channel": "MoTe2", "host": "Si", "guest": "La", "share": 0.5, "nitrogen": 0.1}, "what": "one periodic stack of amorphous La₀.₅Si₀.₅O₁.₅N₀.₁₇ and monolayer MoTe₂, with two interfaces", "formula": "La27Mo12H8N9O85Si27Te24", "method": "A stack is periodic, with one perfect trigonal prismatic sheet of 12 formula units between the two faces of a film of the insulator. The film was melted and quenched alone by the learned potential PET-MAD, with every mass set to 25 u, and four hydrogens on each face, which extra anions balance (two H₂O in an oxide). Restraints kept it within 21 Å, the anions apart, and each hydrogen on an anion near its face. That potential, with D3's dispersion, laid the sheet on the film and set the stack's height. Then r²SCAN+rVV10 relaxed its atoms for up to about eight steps at Γ, and r²SCAN at one other k-point lined up the sheet and the film's middle by the potentials at their atoms. The insulator's edges are medians over 6 cells of the glass alone, which PET-MAD quenched and r²SCAN relaxed. They are from PBE0 with 1/ε∞ of exact exchange, in one snapshot of PET-MAD's zero-point and 300 K vibrations. The sheet is cut from the 2H crystal, as r²SCAN+rVV10 relaxes that. Its edges are the free sheet's in HSE06, each moved as spin–orbit coupling moves r²SCAN's. The code is our DFT code, but for the crystal, the spin–orbit shifts and the glass's ε∞, which are VASP's.", "check_against_measurements": {"summary": "This method failed its check, against 20 barriers for holes by photoemission on MoS₂ and WS₂ of one or more layers. A change of insulator was 1.31 eV off (root mean square), where 0.5 was allowed and predicting no change gives 1.28. The values were 1.0 eV off, and the worst, one each of TiO₂ and ZnO, 2.5 eV. Three changes of channel on silica were 0.95 eV off, against 0.57. Six conduction edges by internal photoemission were from 0.4 eV too low to 1.4 eV too high. These figures are from before hydrogen was tethered to the anions in the melt. The channel's gap, which the barrier for electrons subtracts, is unchecked, as are the density, the permittivity and the bonds.", "properties": {}}, "caveats": ["The barriers rest on the dipoles of the film's faces, which the potential and the assumed amount of hydrogen set, and the standard errors leave that out. The potential feels no long-range field, and nothing keeps a film unpolarised. So a stack's barriers are for the film's middle, between faces whose own can differ by 2 eV. An insulator that is grown on a sheet may meet it quite differently, and its screening of the sheet's gap isn't included.", "A stack has a gap if r²SCAN gives it over 0.3 eV at its one k-point. The others are averaged in, and the mean is unsound if they are the majority.", "By our own rule, a cell is partly crystallised if its cations' strongest Bragg peak is over half a perfect crystal's. Glassy ones have 0.15 to 0.4 of it, and some lie between.", "The hybrid's gaps of these glasses can miss those of real films by about 2 eV either way. Silica's is 9.9 eV against a measured 8.9 (Afanas'ev and Stesmans, 2000).", "The quick quench leaves defects in some films, such as molecules of water, or silicon with under four anions."], "against_photoemission": "This very pair wasn't compared. In the check's SiO₂ on multilayer MoTe₂, the insulator's conduction edge over the channel's valence edge is 0.28 eV below one group's measured value. Nitrogen moves the valence edge, and this design may miss by another amount.", "this_stack": {"electron_barrier_ev": 2.481, "hole_barrier_ev": 1.863, "r2scan_gap_at_one_k_point_ev": 1.518}, "mean_of_all_stacks": {"electron_barrier_ev": 2.622, "hole_barrier_ev": 1.726, "percent_with_a_gap": 100.0}, "partly_crystallised": false, "strongest_bragg_peak_of_the_cations": 0.135, "closest_pair_across_without_hydrogen": {"atoms": "Te–O", "angstrom": 3.01}, "hydrogens_on_no_anion": 0, "oxygens_with_two_or_more_hydrogens": 0, "silicons_with_under_four_anions": 0, "quench_ps": 14.4, "structure_from_learned_potential": {"lattice_angstrom": [[12.271, 0.0, 0.0], [-6.135, 10.627, 0.0], [0.0, 0.0, 27.476]], "sites_fractional": [["Mo", 0.1638, 0.6599, 0.0695], ["Te", 0.8307, 0.3278, 0.0031], ["Te", 0.8291, 0.3305, 0.1324], ["Mo", 0.3302, 0.9921, 0.0692], ["Te", 0.9981, 0.6614, 0.0035], ["Te", 0.9958, 0.6602, 0.134], ["Mo", 0.164, 0.1602, 0.0699], ["Te", 0.8292, 0.8256, 0.0038], ["Te", 0.8312, 0.8266, 0.1347], ["Mo", 0.3296, 0.4937, 0.0712], ["Te", 0.9973, 0.1595, 0.0041], ["Te", 0.9974, 0.16, 0.134], ["Mo", 0.4961, 0.8254, 0.0696], ["Te", 0.1651, 0.4936, 0.0044], ["Te", 0.1612, 0.4926, 0.1355], ["Mo", 0.4969, 0.3264, 0.0699], ["Te", 0.1647, 0.9949, 0.004], ["Te", 0.1646, 0.9933, 0.1348], ["Mo", 0.663, 0.6595, 0.0699], ["Te", 0.3288, 0.3282, 0.0058], ["Te", 0.3307, 0.3259, 0.1359], ["Mo", 0.8303, 0.9927, 0.0692], ["Te", 0.4955, 0.6581, 0.0051], ["Te", 0.4974, 0.6605, 0.136], ["Mo", 0.6642, 0.1598, 0.0683], ["Te", 0.3302, 0.8256, 0.0039], ["Te", 0.3304, 0.8265, 0.1351], ["Mo", 0.8292, 0.4956, 0.0681], ["Te", 0.4967, 0.159, 0.0045], ["Te", 0.4981, 0.1584, 0.1338], ["Mo", 0.9978, 0.828, 0.069], ["Te", 0.6611, 0.4932, 0.0036], ["Te", 0.6635, 0.4928, 0.135], ["Mo", 0.9971, 0.3274, 0.0688], ["Te", 0.6631, 0.9914, 0.0036], ["Te", 0.6629, 0.9931, 0.1339], ["O", 0.4028, 0.3345, 0.5395], ["O", 0.7944, 0.6807, 0.3259], ["La", 0.062, 0.6317, 0.6512], ["O", 0.1553, 0.1436, 0.7914], ["O", 0.5275, 0.9106, 0.5335], ["Si", 0.4169, 0.3149, 0.8559], ["Si", 0.0086, 0.2462, 0.6533], ["Si", 0.9902, 0.8498, 0.7223], ["Si", 0.0558, 0.9931, 0.5477], ["O", 0.3118, 0.864, 0.7821], ["O", 0.395, 0.5067, 0.2611], ["O", 0.7981, 0.0348, 0.4147], ["La", 0.5233, 0.882, 0.7992], ["O", 0.6706, 0.407, 0.5952], ["O", 0.4294, 0.7584, 0.267], ["O", 0.8037, 0.0655, 0.7721], ["O", 0.4771, 0.4482, 0.6215], ["La", 0.9418, 0.998, 0.805], ["O", 0.6326, 0.1086, 0.8152], ["O", 0.4012, 0.0457, 0.5459], ["O", 0.6575, 0.74, 0.6523], ["O", 0.7822, 0.7136, 0.5783], ["O", 0.0561, 0.1976, 0.2608], ["O", 0.26, 0.7842, 0.6082], ["La", 0.3826, 0.1617, 0.4797], ["O", 0.9944, 0.6474, 0.3354], ["La", 0.5696, 0.8852, 0.4448], ["Si", 0.9022, 0.1204, 0.5593], ["O", 0.0824, 0.3086, 0.8107], ["O", 0.9556, 0.4283, 0.396], ["Si", 0.1367, 0.4136, 0.5988], ["La", 0.6225, 0.3457, 0.781], ["O", 0.6075, 0.9478, 0.3544], ["O", 0.9397, 0.6293, 0.5827], ["O", 0.2859, 0.3192, 0.8562], ["La", 0.8171, 0.3649, 0.5657], ["O", 0.9988, 0.8467, 0.5296], ["O", 0.8408, 0.8962, 0.8711], ["O", 0.0486, 0.1414, 0.6749], ["Si", 0.2611, 0.7259, 0.7559], ["O", 0.3066, 0.2965, 0.4427], ["La", 0.713, 0.5715, 0.6502], ["La", 0.1695, 0.269, 0.5046], ["Si", 0.9434, 0.7462, 0.3437], ["O", 0.088, 0.3455, 0.4504], ["La", 0.6581, 0.8104, 0.5656], ["O", 0.7113, 0.3302, 0.2643], ["O", 0.3102, 0.1184, 0.3972], ["La", 0.9944, 0.4275, 0.7858], ["O", 0.582, 0.8075, 0.7279], ["O", 0.587, 0.7018, 0.3046], ["La", 0.7737, 0.9733, 0.6846], ["O", 0.2894, 0.7637, 0.6972], ["N", 0.8266, 0.0598, 0.3098], ["La", 0.6221, 0.5669, 0.468], ["La", 0.8709, 0.2439, 0.4425], ["O", 0.3486, 0.6766, 0.7804], ["O", 0.1951, 0.7282, 0.4812], ["La", 0.2494, 0.74, 0.3199], ["N", 0.2772, 0.4543, 0.5735], ["Si", 0.8007, 0.2912, 0.6861], ["La", 0.3057, 0.6823, 0.545], ["Si", 0.8892, 0.7029, 0.5482], ["O", 0.4678, 0.1476, 0.7285], ["O", 0.8055, 0.0151, 0.5981], ["O", 0.6135, 0.4877, 0.7303], ["Si", 0.1286, 0.0728, 0.6541], ["N", 0.8643, 0.2026, 0.672], ["O", 0.0894, 0.1037, 0.42], ["O", 0.1794, 0.6306, 0.3965], ["O", 0.8376, 0.4521, 0.8251], ["Si", 0.5606, 0.2382, 0.2675], ["O", 0.5761, 0.3459, 0.4616], ["O", 0.5105, 0.5894, 0.5396], ["La", 0.3362, 0.2915, 0.273], ["La", 0.6209, 0.9652, 0.2635], ["La", 0.151, 0.4207, 0.373], ["La", 0.9102, 0.9208, 0.4445], ["O", 0.4777, 0.2575, 0.2271], ["O", 0.0937, 0.5125, 0.5798], ["N", 0.4761, 0.7869, 0.6339], ["O", 0.6875, 0.2567, 0.3967], ["O", 0.4413, 0.9894, 0.6571], ["La", 0.3095, 0.3795, 0.6799], ["O", 0.8831, 0.8913, 0.7262], ["La", 0.2704, 0.0345, 0.7723], ["O", 0.7619, 0.8518, 0.366], ["O", 0.6061, 0.6206, 0.3921], ["Si", 0.4194, 0.4592, 0.5688], ["N", 0.8316, 0.1882, 0.2338], ["Si", 0.7238, 0.1384, 0.7696], ["O", 0.5331, 0.4428, 0.833], ["O", 0.6489, 0.2182, 0.6652], ["La", 0.4678, 0.0823, 0.3643], ["La", 0.506, 0.5805, 0.7784], ["Si", 0.2039, 0.2911, 0.8055], ["O", 0.8339, 0.6326, 0.4964], ["O", 0.0554, 0.9909, 0.6072], ["O", 0.9538, 0.7756, 0.4017], ["O", 0.4111, 0.2037, 0.8214], ["N", 0.1267, 0.3986, 0.662], ["O", 0.8049, 0.3815, 0.4788], ["O", 0.2736, 0.1769, 0.6474], ["O", 0.1607, 0.8302, 0.2485], ["O", 0.4372, 0.5851, 0.6966], ["Si", 0.2309, 0.1947, 0.3985], ["O", 0.844, 0.1862, 0.5252], ["O", 0.6289, 0.1713, 0.5598], ["N", 0.7887, 0.2884, 0.7488], ["O", 0.5002, 0.2571, 0.3189], ["O", 0.5403, 0.0685, 0.4691], ["O", 0.9478, 0.7238, 0.6913], ["Si", 0.5296, 0.0464, 0.5289], ["Si", 0.4331, 0.6339, 0.2901], ["O", 0.9754, 0.3238, 0.3136], ["O", 0.6941, 0.8047, 0.4803], ["O", 0.0457, 0.8721, 0.7775], ["O", 0.0286, 0.8746, 0.313], ["O", 0.541, 0.0928, 0.2763], ["Si", 0.5383, 0.0964, 0.6946], ["Si", 0.2802, 0.7299, 0.4353], ["Si", 0.5284, 0.7252, 0.6768], ["O", 0.2343, 0.2734, 0.3508], ["N", 0.0246, 0.2511, 0.5899], ["O", 0.1128, 0.6217, 0.7536], ["La", 0.9799, 0.6059, 0.4386], ["O", 0.4423, 0.2929, 0.9121], ["O", 0.3793, 0.695, 0.4613], ["O", 0.1187, 0.9717, 0.6955], ["O", 0.3649, 0.8547, 0.4018], ["O", 0.6162, 0.0425, 0.7253], ["O", 0.3326, 0.6002, 0.3351], ["O", 0.5955, 0.7585, 0.8338], ["O", 0.1954, 0.0724, 0.2641], ["La", 0.4808, 0.2315, 0.6008], ["O", 0.8673, 0.4324, 0.6636], ["Si", 0.6817, 0.7042, 0.3466], ["O", 0.3058, 0.3842, 0.7653], ["O", 0.1929, 0.0837, 0.5253], ["O", 0.7659, 0.4963, 0.4059], ["Si", 0.3731, 0.8341, 0.6478], ["Si", 0.7559, 0.9833, 0.3591], ["Si", 0.9285, 0.195, 0.2825], ["O", 0.2751, 0.9416, 0.3214], ["Si", 0.7017, 0.364, 0.4358], ["La", 0.8322, 0.4228, 0.3316], ["N", 0.9645, 0.0496, 0.5243], ["Si", 0.1673, 0.9426, 0.2866], ["H", 0.8767, 0.2111, 0.2013], ["H", 0.0606, 0.121, 0.2638], ["H", 0.7949, 0.2467, 0.2384], ["H", 0.0965, 0.7949, 0.2237], ["H", 0.85, 0.5089, 0.8515], ["H", 0.5068, 0.2716, 0.9174], ["H", 0.8377, 0.8759, 0.9051], ["H", 0.6742, 0.7937, 0.8525]]}, "structure_after_r2scan": {"lattice_angstrom": [[12.271, 0.0, 0.0], [-6.135, 10.627, 0.0], [0.0, 0.0, 27.476]], "sites_fractional": [["Mo", 0.1176, 0.615, 0.0679], ["Te", 0.7849, 0.2855, 0.0025], ["Te", 0.7821, 0.286, 0.1309], ["Mo", 0.2839, 0.9492, 0.0671], ["Te", 0.9529, 0.6181, 0.0021], ["Te", 0.9526, 0.6188, 0.1333], ["Mo", 0.1196, 0.1162, 0.0679], ["Te", 0.7849, 0.7829, 0.0026], ["Te", 0.7856, 0.7838, 0.1327], ["Mo", 0.2845, 0.4517, 0.0691], ["Te", 0.9536, 0.1176, 0.0019], ["Te", 0.9531, 0.1152, 0.132], ["Mo", 0.4527, 0.7829, 0.0676], ["Te", 0.119, 0.4497, 0.0024], ["Te", 0.1164, 0.4491, 0.1344], ["Mo", 0.4547, 0.2849, 0.0686], ["Te", 0.1191, 0.9514, 0.0014], ["Te", 0.1197, 0.9504, 0.1334], ["Mo", 0.617, 0.6159, 0.0679], ["Te", 0.2861, 0.2856, 0.0039], ["Te", 0.2869, 0.2838, 0.1339], ["Mo", 0.7855, 0.9508, 0.0671], ["Te", 0.4503, 0.6153, 0.0024], ["Te", 0.4524, 0.6181, 0.1343], ["Mo", 0.6166, 0.1151, 0.067], ["Te", 0.2848, 0.7817, 0.0024], ["Te", 0.2855, 0.7832, 0.1329], ["Mo", 0.7846, 0.4548, 0.0675], ["Te", 0.4512, 0.1168, 0.0028], ["Te", 0.4506, 0.1142, 0.1334], ["Mo", 0.9541, 0.7854, 0.0674], ["Te", 0.6185, 0.4518, 0.0022], ["Te", 0.6189, 0.4519, 0.1347], ["Mo", 0.9525, 0.2838, 0.0676], ["Te", 0.6184, 0.9495, 0.0015], ["Te", 0.6191, 0.9506, 0.1324], ["O", 0.4126, 0.346, 0.5393], ["O", 0.8051, 0.6933, 0.3255], ["La", 0.0734, 0.6396, 0.6519], ["O", 0.1617, 0.153, 0.7935], ["O", 0.5375, 0.9206, 0.5337], ["Si", 0.4239, 0.3248, 0.8567], ["Si", 0.017, 0.2596, 0.6536], ["Si", 0.0008, 0.8611, 0.723], ["Si", 0.0686, 0.0051, 0.5488], ["O", 0.3206, 0.8725, 0.7822], ["O", 0.4102, 0.5163, 0.26], ["O", 0.8118, 0.0481, 0.4147], ["La", 0.5336, 0.8918, 0.801], ["O", 0.6803, 0.4166, 0.5961], ["O", 0.4396, 0.7654, 0.2655], ["O", 0.811, 0.0741, 0.7736], ["O", 0.487, 0.4599, 0.6218], ["La", 0.9486, 0.006, 0.8065], ["O", 0.6416, 0.119, 0.8167], ["O", 0.415, 0.0599, 0.546], ["O", 0.6696, 0.7511, 0.6535], ["O", 0.7921, 0.7241, 0.5785], ["O", 0.0684, 0.2061, 0.2605], ["O", 0.2716, 0.7929, 0.6085], ["La", 0.395, 0.1737, 0.4797], ["O", 0.0038, 0.6576, 0.3348], ["La", 0.5815, 0.897, 0.4454], ["Si", 0.9131, 0.1307, 0.5592], ["O", 0.0925, 0.3227, 0.8107], ["O", 0.9685, 0.4408, 0.3955], ["Si", 0.1439, 0.4242, 0.598], ["La", 0.6305, 0.3557, 0.7821], ["O", 0.6196, 0.96, 0.3552], ["O", 0.9486, 0.6397, 0.5842], ["O", 0.2953, 0.3337, 0.8561], ["La", 0.8279, 0.3747, 0.5663], ["O", 0.0117, 0.8583, 0.5312], ["O", 0.8451, 0.8981, 0.8716], ["O", 0.0619, 0.1576, 0.6752], ["Si", 0.2723, 0.7348, 0.7561], ["O", 0.3175, 0.3063, 0.4429], ["La", 0.7264, 0.583, 0.6507], ["La", 0.1808, 0.2795, 0.5051], ["Si", 0.954, 0.7575, 0.3432], ["O", 0.1, 0.3555, 0.4498], ["La", 0.667, 0.821, 0.5671], ["O", 0.7267, 0.339, 0.263], ["O", 0.3261, 0.1312, 0.3967], ["La", 0.0013, 0.4417, 0.7904], ["O", 0.5924, 0.8203, 0.7283], ["O", 0.5983, 0.7141, 0.3049], ["La", 0.7842, 0.9856, 0.6856], ["O", 0.3007, 0.7717, 0.6974], ["N", 0.8383, 0.063, 0.3093], ["La", 0.6337, 0.5791, 0.4687], ["La", 0.8829, 0.2568, 0.4424], ["O", 0.3594, 0.6861, 0.7814], ["O", 0.2057, 0.7371, 0.4803], ["La", 0.2619, 0.7505, 0.3186], ["N", 0.2865, 0.4648, 0.5744], ["Si", 0.8099, 0.3023, 0.6873], ["La", 0.3168, 0.6913, 0.5448], ["Si", 0.9008, 0.7144, 0.549], ["O", 0.4745, 0.1567, 0.7292], ["O", 0.816, 0.0261, 0.5983], ["O", 0.6269, 0.5004, 0.7316], ["Si", 0.1406, 0.0867, 0.6555], ["N", 0.8717, 0.2125, 0.6721], ["O", 0.1023, 0.1116, 0.4194], ["O", 0.1931, 0.6426, 0.3951], ["O", 0.8384, 0.4635, 0.8273], ["Si", 0.5761, 0.2459, 0.2664], ["O", 0.5894, 0.3587, 0.4635], ["O", 0.5186, 0.6012, 0.5398], ["La", 0.3536, 0.3017, 0.273], ["La", 0.6342, 0.9712, 0.2637], ["La", 0.1623, 0.4293, 0.3724], ["La", 0.9218, 0.9315, 0.4455], ["O", 0.492, 0.2629, 0.2256], ["O", 0.1016, 0.5225, 0.5774], ["N", 0.4889, 0.798, 0.6339], ["O", 0.699, 0.2688, 0.3977], ["O", 0.4509, 0.9988, 0.658], ["La", 0.315, 0.3935, 0.6781], ["O", 0.8933, 0.9023, 0.7265], ["La", 0.2782, 0.0429, 0.7736], ["O", 0.7685, 0.859, 0.3689], ["O", 0.6133, 0.6248, 0.3915], ["Si", 0.4291, 0.4702, 0.569], ["N", 0.8453, 0.1956, 0.2337], ["Si", 0.7328, 0.1491, 0.7711], ["O", 0.5408, 0.4525, 0.8345], ["O", 0.6569, 0.23, 0.667], ["La", 0.4824, 0.0922, 0.3641], ["La", 0.5155, 0.5896, 0.779], ["Si", 0.2123, 0.3021, 0.8054], ["O", 0.8473, 0.6457, 0.4967], ["O", 0.0691, 0.0041, 0.6084], ["O", 0.9645, 0.7872, 0.4013], ["O", 0.4174, 0.2123, 0.8231], ["N", 0.132, 0.4141, 0.6611], ["O", 0.8191, 0.3956, 0.4792], ["O", 0.2863, 0.1906, 0.6493], ["O", 0.1689, 0.8384, 0.2483], ["O", 0.448, 0.5968, 0.6974], ["Si", 0.2438, 0.2047, 0.3984], ["O", 0.8555, 0.1961, 0.5243], ["O", 0.6421, 0.1802, 0.5617], ["N", 0.7991, 0.2992, 0.75], ["O", 0.518, 0.2681, 0.3176], ["O", 0.5556, 0.0811, 0.4696], ["O", 0.9607, 0.7354, 0.6919], ["Si", 0.5428, 0.0584, 0.5294], ["Si", 0.4449, 0.6426, 0.2892], ["O", 0.9832, 0.3263, 0.3152], ["O", 0.7051, 0.8161, 0.4812], ["O", 0.0548, 0.882, 0.7785], ["O", 0.04, 0.8862, 0.3126], ["O", 0.5563, 0.1012, 0.2761], ["Si", 0.5464, 0.1061, 0.6958], ["Si", 0.2924, 0.7405, 0.4346], ["Si", 0.54, 0.7368, 0.6775], ["O", 0.2479, 0.2839, 0.3505], ["N", 0.0331, 0.2619, 0.59], ["O", 0.1235, 0.6305, 0.7536], ["La", 0.9922, 0.619, 0.438], ["O", 0.4502, 0.3007, 0.9128], ["O", 0.3907, 0.7047, 0.4608], ["O", 0.1292, 0.9851, 0.6969], ["O", 0.3781, 0.8674, 0.4023], ["O", 0.6254, 0.054, 0.7267], ["O", 0.3425, 0.6077, 0.3335], ["O", 0.607, 0.7677, 0.8337], ["O", 0.2091, 0.0828, 0.2636], ["La", 0.4907, 0.2418, 0.6019], ["O", 0.8765, 0.4431, 0.6643], ["Si", 0.691, 0.713, 0.3473], ["O", 0.314, 0.3907, 0.7642], ["O", 0.2062, 0.0954, 0.5265], ["O", 0.7768, 0.5084, 0.4063], ["Si", 0.3846, 0.8436, 0.6482], ["Si", 0.7673, 0.9924, 0.3597], ["Si", 0.9397, 0.1999, 0.2829], ["O", 0.2875, 0.9516, 0.3208], ["Si", 0.7141, 0.3771, 0.4367], ["La", 0.8408, 0.4315, 0.332], ["N", 0.9777, 0.0612, 0.5249], ["Si", 0.1791, 0.9526, 0.2864], ["H", 0.8924, 0.2191, 0.2018], ["H", 0.0775, 0.1318, 0.2638], ["H", 0.8078, 0.2535, 0.2384], ["H", 0.0956, 0.7977, 0.2278], ["H", 0.8457, 0.5203, 0.8529], ["H", 0.4633, 0.2301, 0.9171], ["H", 0.843, 0.8706, 0.9046], ["H", 0.6867, 0.8028, 0.8521]]}, "definitions": "The barrier for holes is the channel's valence edge less the insulator's, and that for electrons is the insulator's conduction edge less the channel's. By our own rule, the glass's valence edge passes over one filled level for every 20 anions, which in oxides usually puts it 0.2 to 0.7 eV under the highest, and with nitrogen can put it further. Its conduction edge passes over up to as many empty levels that are spread over fewer than ten atoms.", "run_times": ["r²SCAN and HSE06 on the channel in our DFT code, 2 runs (3 to 12 atoms): 17 to 235 s each on 16 vCPUs (AMD EPYC, Intel Xeon).", "melt, quench and vibrations of the glass with PET-MAD, 6 runs (101 atoms): 1,865 to 2,825 s each on 4 vCPUs (AMD EPYC).", "r²SCAN relaxation of the glass in our DFT code, 6 runs (101 atoms): 283 to 578 s each on 16 vCPUs (AMD EPYC, Intel Xeon).", "levels of the glass in our DFT code, once with HSE06 and twice with dielectric-dependent PBE0, 6 runs (101 atoms): 199 to 437 s each on 16 vCPUs (AMD EPYC, Intel Xeon).", "melt and quench of the film with PET-MAD, 16 runs (156 atoms): 2,426 to 2,718 s each on 4 vCPUs (AMD EPYC).", "relaxation of the sheet on the film with PET-MAD and D3, 16 runs (192 atoms): 566 to 838 s each on 4 vCPUs (AMD EPYC).", "r²SCAN+rVV10 relaxation of the stack in our DFT code, 16 runs (192 atoms): 123 to 572 s each on 16 vCPUs (AMD EPYC, Intel Xeon)."]}